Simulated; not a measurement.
{"formula": "Tl2BaThBr8", "space_group": "Pmmm", "property": "Bader charges", "method": {"name": "r²SCAN+rVV10, with Bader's analysis of the density", "program": "our DFT code", "known_error": "In our tests on over 100 crystals, our DFT code's and VASP's mean charges of an element differed by 0.01 e in the median, and by about 0.3 e at most, in perchlorates, where our DFT code's match a calculation with all the electrons."}, "notes": ["Sites are numbered by element in the order of the structure's list, and are given only where an element's atoms differ by 0.05 e or more.", "A Bader charge is not an oxidation state: in a salt it's usually smaller, and in an alloy it also counts how the atoms share the space.", "Our own script averages the atoms' charges, and gives any maximum of the density on a bond between two like atoms of a non-metal or metalloid to those atoms.", "The values leave out spin–orbit coupling.", "The remaining notes are on the crystal's structure and ground state.", "Without spin–orbit coupling, the gap in r²SCAN+rVV10 of a halide of Tl or Pb is typically about 10% too narrow."], "values": {"mean_charges_e": {"Tl": 0.72, "Ba": 1.58, "Th": 2.48, "Br": -0.69}, "charges_of_unlike_sites_e": {"Br1": -0.74, "Br2": -0.66, "Br3": -0.67}, "mean_basin_volumes_Å3": {"Tl": 30.9, "Ba": 27.8, "Th": 21.4, "Br": 36.9}}, "structure": {"cell": {"a": 5.211, "b": 7.795, "c": 10.439}, "sites": [["Tl", "2q", 0, 0, 0.2451], ["Ba", "1f", 0.5, 0.5, 0], ["Th", "1h", 0.5, 0.5, 0.5], ["Br", "2m", 0, 0.2505, 0], ["Br", "2n", 0, 0.2878, 0.5], ["Br", "4v", 0.5, 0.2711, 0.2771]], "relaxed_in": "r²SCAN+rVV10", "starting_structure": "a calculated one from the Alexandria database"}, "ground_state": {"method": "r²SCAN+rVV10", "program": "our DFT code", "energy_above_hull_meV_per_atom": 70, "magnetic_order": "none"}, "notes_on_the_results": {"notes": ["The basins leave out 4% of the cell, where the density is under 0.001 electrons per bohr³.", "The remaining notes are on the crystal's structure and ground state.", "The crystal's relaxation began in space group P2/m with 12 atoms in the primitive cell, and ended within 0.03 Å of the higher symmetry of space group Pmmm."]}, "run_times": {"this_property": ["Our DFT code, r²SCAN+rVV10 single point with Bader charges (12 atoms, 96 k-points): 13 s on 16 vCPUs (Intel Xeon)."]}}